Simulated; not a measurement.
{"formula": "Na3Sn2TaSe6", "space_group": "C2/m", "property": "electric field gradients and quadrupole couplings", "method": {"name": "r²SCAN+rVV10", "program": "dft", "known_error": "In our tests on 74 crystals, 83 quadrupole couplings of various elements lay typically 10% from the measured ones, and within 25% four times in five, though small ones can be far off."}, "notes": ["The gradients are for atoms at rest. Vzz is the tensor's principal value of largest size. A coupling is the size of eQVzz/h, for the isotope's tabulated quadrupole moment Q (Stone, IAEA, INDC(NDS)-0833, 2021). A site's number counts its element's sites in the structure's order.", "Spin–orbit coupling is left out, which can move the gradients at and beside Sn and Ta. In our tests it moved some heavy elements' by next to nothing, and Bi's in Bi₂Se₃ by over half."], "caution": "Some of these results are doubtful; see the notes after them.", "structure": {"cell": {"a": 7.136, "b": 12.361, "c": 7.058, "beta": 110.01}, "sites": [["Na", "2a", 0, 0, 0], ["Na", "4g", 0, 0.3246, 0], ["Sn", "4h", 0, 0.165, 0.5], ["Ta", "2d", 0, 0.5, 0.5], ["Se", "4i", 0.2768, 0, 0.7246], ["Se", "8j", 0.2256, 0.3495, 0.7253]], "relaxed_in": "r²SCAN+rVV10", "starting_structure": "a calculated one from the Alexandria database"}, "values": {"sites": {"Na1": {"Vzz_1e21_V_per_m2": 0.85, "asymmetry": 0.23, "Vzz_axis": "towards a neighbouring Se", "isotope": "23Na", "quadrupole_coupling_size_MHz": 2.14, "highest_NQR_line_MHz": 1.08}, "Na2": {"Vzz_1e21_V_per_m2": -0.38, "asymmetry": 0.29, "Vzz_axis": "towards a neighbouring Se", "isotope": "23Na", "quadrupole_coupling_size_MHz": 0.958, "highest_NQR_line_MHz": 0.486}, "Sn": {"Vzz_1e21_V_per_m2": 1.27, "asymmetry": 0.3}, "Ta": {"Vzz_1e21_V_per_m2": 3.06, "asymmetry": 0.97, "isotope": "181Ta", "quadrupole_coupling_size_MHz": 235, "highest_NQR_line_MHz": 45.2}, "Se1": {"Vzz_1e21_V_per_m2": -6.44, "asymmetry": 0.27}, "Se2": {"Vzz_1e21_V_per_m2": -4.8, "asymmetry": 0.33}}}, "ground_state": {"method": "r²SCAN+rVV10", "program": "dft", "energy_above_hull_meV_per_atom": 0, "magnetic_order": "none"}, "notes_on_the_results": {"notes": ["Where the asymmetry is near 1, Vzz's sign and axis say little.", "The remaining notes are on the crystal's structure and ground state.", "In r²SCAN+rVV10, a gap as narrow as this crystal's is often half the real one, or less."]}, "run_times": {"this_property": ["r²SCAN+rVV10 single point with electric field gradients (12 atoms, 135 k-points): 14 s on 16 vCPUs (AMD EPYC)."]}}